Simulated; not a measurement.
{"formula": "TmMnO3", "space_group": "P6_3cm", "property": "band gap and magnetic moments under pressure", "method": {"name": "r²SCAN+U (U = 1.7 eV on Mn), from cells of slightly less and more volume with the shape and atoms relaxed, at 0 K", "program": "our DFT code", "known_error": "In our tests of r²SCAN on nine mostly stiff crystals without moments, the gap's dE/d ln V was on average 1.0 eV from the measured one and its dE/dP 7 meV per GPa, though a soft crystal's error per GPa can be many times that, and those tests say nothing of a magnet's slopes; none of those tests used our PAW files with 4f in the core."}, "notes": ["With 4f held in the core, the band edges are those of the other electrons, and the real crystal may have a 4f level between them.", "The remaining notes are on the crystal's structure and ground state.", "Tm is calculated as trivalent, with its 4f electrons held in the core, so their moment and levels are left out. Its PAW file is pslibrary's, regenerated with an added f projector that was set by agreement with VASP.", "Tm's empty 4f level may really lie below the conduction band, and narrow the gap.", "In our tests on oxides, the gap in r²SCAN with a U missed measured ones by 0.5 eV on average, and was about as often too wide as too narrow.", "r²SCAN+U can choose the wrong magnetic order, or give one to a crystal that really has none."], "caution": "The crystal's structure or ground state is in some doubt; see the notes after the results.", "values": {"gap_slope_with_pressure_meV_per_GPa": 10.1, "gap_slope_with_log_volume_eV": -1.76, "least_direct_gap_slope_with_log_volume_eV": -1.76, "log_moment_slope_with_log_volume": 0.3, "hydrostatic_bulk_modulus_GPa": 174}, "structure": {"cell": {"a": 6.046, "c": 11.359}, "sites": [["Tm", "2a", 0, 0, 0], ["Tm", "4b", "1/3", "2/3", 0.0454], ["Mn", "6c", 0.3335, 0, 0.2758], ["O", "2a", 0, 0, 0.3014], ["O", "4b", "1/3", "2/3", 0.254], ["O", "6c", 0.3048, 0, 0.1111], ["O", "6c", 0.3614, 0, 0.4401]], "relaxed_in": "r²SCAN+U (U = 1.7 eV on Mn)", "starting_structure": "a calculated one from the Materials Project"}, "ground_state": {"method": "r²SCAN+U", "program": "our DFT code", "energy_above_hull_meV_per_atom": 0, "band_gap_eV": 1.34, "magnetic_order_without_4f_moments": "ferrimagnetic", "kind_of_order_is_decided_in_this_method": false}, "notes_on_the_results": {"notes": ["With 2% less and more volume (steps of 0.02 in ln V), and the shape and atoms relaxed, in the same magnetic order, the pressure changes by +3.63 and −3.33 GPa, which is a bulk modulus of 174 GPa. Each 1% of volume changes a by 0.40% and c by 0.19%.", "The r²SCAN+U gap changes by +35 meV when squeezed and by −35 meV when stretched, so dE/d ln V is −1.76 eV and dE/dP is 10.1 meV per GPa.", "The gap stays direct, so the least direct gap has nearly the same slope.", "The integral of the spin density's size, which is 0.82 μB per atom, changes by −0.59% when squeezed and by +0.60% when stretched, so d ln m/d ln V is 0.30. The net moment doesn't change.", "The remaining notes are on the crystal's structure and ground state.", "The magnetic order is undecided, since the lowest states are too close to rank with confidence.", "The gap depends on the order: in r²SCAN+U and on the same k-points, another state, with opposed spins and no net moment, has a gap that is 0.05 eV wider."]}, "run_times": {"this_property": ["Our DFT code, r²SCAN+U relaxation in a fixed cell, 6 runs (30 atoms, 108 k-points, spin-polarised): from 55 s (2 steps) to 3.1 min (4 steps) on 16 vCPUs, summing to 9.2 min.", "Our DFT code, r²SCAN+U single point with band energies, 3 runs (30 atoms, 108 k-points, bands at 53 k-points, spin-polarised): 45 s to 1.9 min each on 16 vCPUs, summing to 3.7 min.", "Together these used 3.4 vCPU-hours."]}}